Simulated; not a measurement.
{"material": "GaN with Li on 16.7% of the cation sites and Nb on 16.7% of the cation sites, stress-free", "series": ["GaN with n Li on cation sites and n Nb on cation sites, in a cell of 48 formula units, stress-free: the number n changes", "GaN with 8 Li on cation sites and 8 X on cation sites, in a cell of 48 formula units, stress-free: the element X changes"], "method": "Plane-wave PAW DFT in our DFT code, with static nuclei, in a neutral periodic cell of 48 formula units, Ga32Li8Nb8N48. Structures were searched with the learned potential PET-MAD, which also proposed the steps, and relaxed on r²SCAN+rVV10's forces at the k-point (¼, ¼, ¼). Values in r²SCAN, PBEsol and LDA are each relaxed again in that functional, on its own lattice, and HSE06's are single points on the r²SCAN+rVV10 structures. Energies, gaps and charges are taken on four k-points that include Γ, after a search for lower electronic states, which also tries spin in the main method, and in the others if the gap is narrow. A gap is between the last filled and the first empty level there, a defect's included. The smooth cutoff is centred at 570 eV, or 510 eV in HSE06. The cell's size and c/a are free, and it keeps its hexagonal shape. The cations are in one fixed quasi-random arrangement. Coordinations are Hoppe's effective ones, with their weighted bond lengths. The dopants' and vacancies' sites aren't searched again in the reversed state, so it can differ in energy. Uniform reversal is a climbing elastic band on which the columns of atoms along c are held in step. The atoms are otherwise free. A barrier is its top over the starting state. That top wasn't tested for a second unstable direction, so a lower way may lie beside it. The polarisation is half the charge that a reversal moves along c, by Berry phases. Those phases, and the images' and the reversed state's energies, are at (¼, ¼, ¼). The steepest slope is the field along c at which the band's own path would run downhill throughout. Nothing is relaxed in a field, so it only estimates the intrinsic coercive field. Real films switch by nuclei and moving walls, at lower fields. The free path holds no atoms, and its barrier depends on the cell's size. It was searched with PET-MAD, on which its way between the saddles rests. The other methods have only the saddle that is highest in the main one.", "known_errors": ["The checks against measurements give mean differences, for r²SCAN+rVV10 unless another method is named. Our marks were set beforehand. A value's is in brackets, and changes between compositions or stresses have to be within 50% of their size, with 80% going the right way.", "The polarisation, against the remanent one of AlScN, AlBN, AlYN, AlGdN, GaScN and ZnMgO films: 7% off on 15 values (mark 10%); the changes are 37% off; 6 of 6 go the right way. This met our marks.", "The steepest slope of a uniform reversal's energy against its polarisation, in stress-free cells, against alloy films' coercive fields: 4.0 times as large on 9 values (mark 50%). This missed our marks. In clamped AlScN it's 6 times. Films switch by nuclei and moving walls.", "That slope's relative changes, against those of coercive fields: the changes are 39% off; 12 of 14 go the right way. This met our marks.", "Barriers have no measured values. Other dopants weren't checked, nor the effects of vacancies.", "VASP's r²SCAN+rVV10 differs by 1% on 6 barriers (of 228 meV per formula unit on average).", "In undoped crystals, on 24 barriers (of 409 meV per formula unit on average), the differences from the RPA are 3% for r²SCAN+rVV10, 4% for r²SCAN, 8% for PBEsol, 4% for LDA and 2% for HSE06.", "The free path is searched twice, the second time harder, and the lower sound one is kept. ", "Our DFT code warns that the Berry phases' mesh is coarse, but 2×2×4 k-points changed 7 polarisations by 0.2% at most.", "Another quasi-random arrangement of the dopants changed 12 uniform barriers by 4% on average, and 19 meV per formula unit at most."], "doubts": ["Some of these results are doubtful; see the notes after them."], "starting_state": {"r²SCAN+rVV10": {"a_A": 3.255, "c_A": 5.125, "c_over_a": 1.574, "mean_u": 0.3881, "least_and_most_buckling_of_a_column_A": [0.29, 0.68], "volume_per_cation_site_A3": 23.52, "by_element": {"Ga": {"coordination": 3.8, "bond_A": 1.939, "bader_charge_e": 1.65}, "Li": {"coordination": 3.7, "bond_A": 2.034, "bader_charge_e": 0.88}, "Nb": {"coordination": 3.8, "bond_A": 1.949, "bader_charge_e": 2.35}, "N": {"coordination": 3.8, "bond_A": 1.959, "bader_charge_e": -1.64}}}, "gap_eV": {"r²SCAN+rVV10": 0.38, "HSE06": 1.0}}, "uniform_reversal": {"by the layered hexagonal structure": {"motion": "Each buckled layer flattens, and buckles the other way.", "barrier_meV_per_formula_unit": {"r²SCAN+rVV10": 174.1, "r²SCAN": 183.3, "PBEsol": 157.7, "LDA": 160.0, "HSE06": 179.3}, "no_polarisation": {"r²SCAN+rVV10": "The gap falls under 0.15 eV on this route.", "r²SCAN": "The gap falls under 0.15 eV on this route.", "PBEsol": "The gap falls under 0.15 eV on this route.", "LDA": "The gap falls under 0.15 eV on this route."}, "reversed_state's_energy_meV_per_formula_unit": {"r²SCAN+rVV10": -6.7, "r²SCAN": -7.8, "PBEsol": -5.6, "LDA": -37.1}, "r²SCAN+rVV10": {"images": {"energy_meV_per_formula_unit": [0.0, 7.8, 30.6, 65.0, 108.6, 153.6, 174.1, 153.8, 108.1, 62.1, 25.6, 1.7, -6.7], "largest_force_left_eV_per_A": 0.08}}, "top": {"r²SCAN+rVV10": {"a_A": 3.377, "c_A": 4.598, "c_over_a": 1.362, "mean_u": 0.5018, "least_and_most_buckling_of_a_column_A": [-0.17, 0.21], "volume_per_cation_site_A3": 22.7, "by_element": {"Ga": {"coordination": 3.7, "bond_A": 1.958, "bader_charge_e": 1.69}, "Li": {"coordination": 4.1, "bond_A": 2.083, "bader_charge_e": 0.88}, "Nb": {"coordination": 4.0, "bond_A": 1.975, "bader_charge_e": 2.37}, "N": {"coordination": 3.8, "bond_A": 1.98, "bader_charge_e": -1.67}}}, "gap_eV": {"r²SCAN+rVV10": 0.0, "HSE06": 0.46}}}}, "lowest_free_path_found": {"search": "PET-MAD relaxed 10 paths, towards 1 reversed state. The one that was kept, by its r²SCAN+rVV10 top, began as the route by the layered hexagonal structure, taken by single columns. It has 16 high summits in PET-MAD, of which r²SCAN+rVV10 refined 1.", "barrier_meV_per_formula_unit": {"r²SCAN+rVV10": 64.8, "LDA": 68.5, "HSE06": 51.6}, "r²SCAN+rVV10": {"barrier_eV_per_cell": 3.11, "barrier_over_the_lowest_uniform_one": 0.37, "columns_at_the_top": {"under a fifth of the way": 6, "on their way": 1, "over four fifths of the way": 17}}, "top": {"r²SCAN+rVV10": {"a_A": 3.261, "c_A": 5.264, "c_over_a": 1.614, "mean_u": 0.5558, "least_and_most_buckling_of_a_column_A": [-0.75, 0.74], "volume_per_cation_site_A3": 24.24, "by_element": {"Ga": {"coordination": 3.7, "bond_A": 1.933, "bader_charge_e": 1.66}, "Li": {"coordination": 3.6, "bond_A": 2.048, "bader_charge_e": 0.88}, "Nb": {"coordination": 3.8, "bond_A": 1.94, "bader_charge_e": 2.35}, "N": {"coordination": 3.7, "bond_A": 1.954, "bader_charge_e": -1.64}}}, "gap_eV": {"r²SCAN+rVV10": 0.77, "HSE06": 1.4}}}, "changes": {"from": "GaN, stress-free", "the barrier to uniform reversal by the layered hexagonal structure, in meV per formula unit": {"r²SCAN+rVV10": -316.1, "r²SCAN": -312.1, "PBEsol": -310.4, "LDA": -327.0, "HSE06": -310.4, "methods_agree_on_the_sign": "yes"}, "the barrier on the lowest free path found, in meV per formula unit": {"r²SCAN+rVV10": -61.4, "LDA": -58.1, "HSE06": -64.8, "methods_agree_on_the_sign": "yes among these, but there is no value in r²SCAN and PBEsol"}}, "r²SCAN+rVV10_structure_at_the_top_by_the_layered_hexagonal_structure": {"cell_A": [[10.13, 0.0, 0.0], [0.0, 11.697, 0.0], [0.0, 0.0, 9.195]], "fractional_positions": {"Ga": "0.9984 0.0056 0.9731; 0.1715 0.2460 0.9818; 0.0058 0.1626 0.2211; 0.9863 0.0001 0.4684; 0.1679 0.2475 0.4632; 0.0065 0.1688 0.7216; 0.1597 0.4109 0.7214; 0.9924 0.6790 0.2178; 0.1710 0.9270 0.2228; 0.9994 0.5008 0.4615; 0.9875 0.6646 0.7265; 0.1726 0.9397 0.7201; 0.3323 0.1611 0.2401; 0.4956 0.4061 0.2231; 0.4979 0.2453 0.4840; 0.3357 0.5020 0.9698; 0.5051 0.7503 0.9391; 0.4979 0.9268 0.1951; 0.5138 0.7581 0.5043; 0.5017 0.9248 0.7455; 0.8326 0.2408 0.9572; 0.6599 0.1605 0.2202; 0.6643 0.9922 0.4688; 0.8309 0.2408 0.4866; 0.6672 0.1582 0.7216; 0.8387 0.4129 0.7150; 0.6590 0.4923 0.9407; 0.8269 0.9236 0.1855; 0.6632 0.5005 0.5043; 0.8247 0.7578 0.4818; 0.6796 0.6689 0.7358; 0.8300 0.9215 0.7556", "Li": "0.1728 0.4104 0.2293; 0.3391 0.0024 0.9667; 0.3455 0.0024 0.4763; 0.3283 0.1609 0.6957; 0.5011 0.4160 0.7233; 0.3455 0.6688 0.7135; 0.6663 0.9983 0.9739; 0.8303 0.7568 0.9580", "Nb": "0.0038 0.4990 0.9859; 0.1697 0.7571 0.9451; 0.1621 0.7539 0.4955; 0.4962 0.2467 0.9376; 0.3377 0.6675 0.2205; 0.3323 0.4975 0.5034; 0.8266 0.4081 0.2302; 0.6687 0.6649 0.2078", "N": "0.9997 0.9972 0.2235; 0.1652 0.2446 0.2160; 0.9977 0.1669 0.4679; 0.1607 0.4199 0.4706; 0.0008 0.0041 0.7196; 0.1602 0.2545 0.7301; 0.9998 0.1699 0.9764; 0.1687 0.4223 0.9723; 0.9878 0.5085 0.2133; 0.1630 0.7513 0.2217; 0.9940 0.6658 0.4670; 0.1490 0.9085 0.4707; 0.9970 0.5014 0.7344; 0.1566 0.7494 0.7208; 0.0070 0.6655 0.9767; 0.1575 0.9123 0.9722; 0.3316 0.9983 0.2212; 0.5014 0.2474 0.2315; 0.3319 0.1774 0.4617; 0.5009 0.4197 0.4678; 0.3377 0.9928 0.7214; 0.5098 0.2487 0.7270; 0.3375 0.1754 0.9818; 0.4952 0.4189 0.9778; 0.3426 0.5067 0.2181; 0.5050 0.7480 0.2272; 0.3385 0.6693 0.4664; 0.5052 0.9093 0.4629; 0.3226 0.4991 0.7091; 0.5178 0.7481 0.7247; 0.3383 0.6682 0.9866; 0.5045 0.9034 0.9788; 0.6665 0.0001 0.2344; 0.8321 0.2460 0.2231; 0.6669 0.1669 0.4708; 0.8341 0.4157 0.4663; 0.6691 0.9984 0.7082; 0.8348 0.2501 0.7227; 0.6677 0.1716 0.9766; 0.8316 0.4127 0.9827; 0.6634 0.4900 0.2250; 0.8279 0.7546 0.2252; 0.6683 0.6600 0.4592; 0.8321 0.9153 0.4706; 0.6821 0.5033 0.7234; 0.8359 0.7532 0.7162; 0.6607 0.6520 0.9868; 0.8432 0.9220 0.9708"}}, "notes_on_the_results": {"doubts": ["In r²SCAN+rVV10 the top of the route by the layered hexagonal structure has almost no gap, for which these k-points are few.", "In r²SCAN and PBEsol no saddle was found near the free path's top, so it has no value there."]}, "run_times": ["one route's r²SCAN+rVV10 relaxations and elastic bands in our DFT code, with starts and steps from PET-MAD (96 atoms): 916 s on 8 vCPUs (AMD EPYC 9755).", "a search for paths with PET-MAD, and its r²SCAN+rVV10 saddles in our DFT code, 2 runs (96 atoms): 2,415 to 7,056 s each on 16 vCPUs (Intel Xeon 6975P-C, Intel Xeon Platinum 8488C).", "r²SCAN+rVV10 single points in our DFT code, with a search for lower electronic states and Bader charges (96 atoms): 2,975 s on 8 vCPUs (AMD EPYC 9755).", "the phases, bands and saddle relaxed again in r²SCAN, in our DFT code, with steps from PET-MAD (96 atoms): 828 s on 8 vCPUs (AMD EPYC 9755).", "r²SCAN single points in our DFT code, with a search for lower electronic states (96 atoms): 2,158 s on 8 vCPUs (AMD EPYC 9755).", "the phases, bands and saddle relaxed again in PBEsol, in our DFT code, with steps from PET-MAD (96 atoms): 809 s on 8 vCPUs (AMD EPYC 9755).", "PBEsol single points in our DFT code, with a search for lower electronic states (96 atoms): 903 s on 8 vCPUs (AMD EPYC 9755).", "the phases, bands and saddle relaxed again in LDA, in our DFT code, with steps from PET-MAD (96 atoms): 1,651 s on 8 vCPUs (AMD EPYC 9755).", "LDA single points in our DFT code, with a search for lower electronic states (96 atoms): 816 s on 8 vCPUs (AMD EPYC 9755).", "HSE06 single points in our DFT code, with a search for lower electronic states (96 atoms): 142 s on one H100.", "r²SCAN+rVV10 single points in our DFT code, with a search for lower electronic states and Berry phases (96 atoms): 2,391 s on 8 vCPUs (AMD EPYC 9755).", "r²SCAN single points in our DFT code, with a search for lower electronic states and Berry phases (96 atoms): 2,988 s on 8 vCPUs (AMD EPYC 9755).", "PBEsol single points in our DFT code, with a search for lower electronic states and Berry phases (96 atoms): 994 s on 8 vCPUs (AMD EPYC 9755).", "LDA single points in our DFT code, with a search for lower electronic states and Berry phases (96 atoms): 946 s on 8 vCPUs (AMD EPYC 9755)."]}